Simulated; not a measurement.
{"formula": "CaPdAuGe2", "space_group": "I-4m2", "property": "electric field gradients and quadrupole couplings", "method": {"name": "r²SCAN", "program": "our DFT code", "known_error": "These runs use's own PAW data, which differ from the ground state's."}, "notes": ["The gradients are for atoms at rest. Vzz is the tensor's principal value of largest size. A coupling is the size of eQVzz/h, for the isotope's tabulated quadrupole moment Q (Stone, IAEA, INDC(NDS)-0833, 2021).", "Spin–orbit coupling is left out, which can move the gradients at and beside Au. In our tests it moved some heavy elements' by next to nothing, and Bi's in Bi₂Se₃ by over half."], "caution": "Some of these results are doubtful; see the notes after them.", "structure": {"cell": {"a": 4.377, "c": 10.202}, "sites": [["Ca", "2a", 0, 0, 0], ["Pd", "2c", 0, 0.5, 0.25], ["Au", "2d", 0, 0.5, 0.75], ["Ge", "4e", 0, 0, 0.3792]], "relaxed_in": "r²SCAN", "starting_structure": "a calculated one from the Alexandria database"}, "values": {"sites": {"Ca": {"Vzz_1e21_V_per_m2": -0.32, "asymmetry": 0.0, "isotope": "43Ca", "quadrupole_coupling_size_MHz": 0.317, "highest_NQR_line_MHz": 0.068}, "Pd": {"Vzz_1e21_V_per_m2": 1.73, "asymmetry": 0.0, "isotope": "105Pd", "quadrupole_coupling_size_MHz": 27.6, "highest_NQR_line_MHz": 8.28}, "Au": {"Vzz_1e21_V_per_m2": 3.63, "asymmetry": 0.0, "Vzz_axis": "along c", "isotope": "197Au", "quadrupole_coupling_size_MHz": 48.0, "highest_NQR_line_MHz": 24.0}, "Ge": {"Vzz_1e21_V_per_m2": 3.71, "asymmetry": 0.74, "isotope": "73Ge", "quadrupole_coupling_size_MHz": 17.6, "highest_NQR_line_MHz": 2.8}}}, "ground_state": {"method": "r²SCAN", "program": "our DFT code", "energy_above_hull_meV_per_atom": 52, "magnetic_order": "none"}, "notes_on_the_results": {"notes": ["At Au, a coarser mesh of k-points changes the gradient by 10%.", "By Löwdin's projections in our DFT code, Au's d orbitals hold 9.59 electrons, and dxy + dx²−y² − (dxz + dyz)/2 − dz² is 0.00, with z along the axis of Vzz. These counts move charge from anions to cations, so they compare only between sites with like neighbours, and to about 0.03 electron. A positive imbalance makes Vzz more positive, but uneven p orbitals, which aren't counted, often outweigh it.", "The gradient at Pd is what is left of large parts that cancel. In our repeats of gradients over 0.3 × 10²¹ V/m² that passed our other checks, our DFT code's and VASP's sizes differed by over a quarter at 3 of 36 sites of Pd.", "The gradient at Au is less sure than the known error says. Those of linear gold(I) were 11 to 38% too small, and those of square-planar gold(III) up to 1.9 mm/s off, most of all where the measured one is near zero.", "At Ca, Pd and Ge, a coarser mesh of k-points may change the gradient by up to a quarter, or by 0.04 × 10²¹ V/m² where it is small."]}, "run_times": {"this_property": ["Our DFT code, r²SCAN single point with electric field gradients (5 atoms, 4,000 k-points): 64 s on 4 vCPUs (Intel Xeon).", "Our DFT code, r²SCAN single point with electric field gradients on a coarser k-mesh as a check (5 atoms, 2,025 k-points): 42 s on 4 vCPUs (Intel Xeon).", "Our DFT code, r²SCAN single point (5 atoms, 864 k-points): 17 s on 4 vCPUs (AMD EPYC).", "Together these used 8.2 vCPU-minutes."]}}